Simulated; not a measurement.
{"material": "rutile TiO₂ with 1 Ge for Ti in 8 formula units, stress-free", "wanted": "its permittivity, soft modes and gap, as a capacitor's dielectric", "series": ["rutile TiO₂ with 1 M for Ti in 8 formula units, stress-free: M changes", "rutile TiO₂ with n times 1 Ge for Ti, in the lowest arrangement found, stress-free: the share changes", "rutile TiO₂ with n times 1 Ge for Ti, with its cations in a quasi-random order, stress-free: the share changes"], "method": "Plane-wave PAW DFT in VASP 6.6.1 (a patched build, r10), at 0 K and without spin, in a neutral periodic cell, Ti₇GeO₁₆. It has a cutoff of 600 eV, mostly the GW potentials, a correction for Pulay stress, and 16 k-points, moved a quarter of a step off Γ. The learned potential PET-MAD searched for distortions from 34 shaken starts, and PBEsol relaxed its lowest 2 minima and went on from the lowest. Each functional relaxed the atoms and the lattice itself, and went on downhill wherever a vibration at Γ was unstable, alone or with a strain, whose stiffness was taken from the learned potential. So only distortions with this cell's period were tried. Force constants are by central differences: along all 69 directions in PBEsol, and along the soft and polar ones (12 in r²SCAN+rVV10 and 15 in the LDA) in the others, with PBEsol's between the rest. Optical permittivities and Born charges are by perturbation theory, which VASP doesn't have for meta-GGAs. So each permittivity that is labelled r²SCAN+rVV10 has that functional's structure and forces, but PBEsol's optical part and Born charges on that structure. For fields of 1 MV/cm, the atoms are relaxed at fixed strain under the field's forces on their zero-field Born charges, with the symmetry that the field leaves. Gaps are on a finer mesh through Γ. A hybrid's is for the r²SCAN+rVV10 structure, as PBEsol's gap there plus the hybrid's change from it on a coarse mesh. The dielectric-dependent hybrid is PBE0 with its share of exact exchange set to 1 over PBEsol's mean optical permittivity there. In r²SCAN+rVV10 the force on an atom of Ge has a numerical ripple as it crosses the real-space grid. That was measured by sliding the whole crystal rigidly, at one k-point, and taken off the force constants, though some of it remains in the structure and in the values in a field. ", "definitions": "Permittivities are relative and at fixed strain, for one domain with classical ions at 0 K, and have no part from moving walls, hopping defects or carriers. a, b and c are the conventional axes of the ideal rutile structure, as this cell deforms them. Where it shears them, values along a, b and c are along the three perpendicular directions that lie nearest to them. A mean is a third of the trace. A numerical range is for every force constant being 0.1 eV/Å² stiffer or softer, and a permittivity is given as over a value where a direction that carries a dipole is too flat to resolve. The permittivity between two fields is the change in electric displacement over the change in field, each applied to the relaxed cell. An axis's soft mode is the lowest transverse vibration that gives at least a tenth of the ions' permittivity along it, or else the one that gives most. Where several give about a tenth, a slight change in the forces can change which that is. A negative frequency is an imaginary one. A polar distortion is one that allows a polarisation which the ions on their ideal sites wouldn't, and may be only a dopant's off-centring. Shifts are from the nearest ideal sites, less the anions' mean shift. Their polarisation has no part from the electrons, and includes that of the atoms that move around a dopant or vacancy, which isn't ferroelectricity. Space groups hold within 0.012 Å, and coordinations are Hoppe's effective ones. A cell's framework is the bonds of the cations on Ti's sites, up to 1.3 times each one's mean length. The cell counts as its phase while it keeps most of the ideal framework's bonds, gains few others, and keeps roughly its shape, so it may be tilted, distorted, or rebuilt around a dopant.", "known_errors": ["Against measurements, where the first method is judged by marks that were set beforehand. In these checks alone, a cell with any polar distortion counts as having a 1/ε of 0, since none of the measured crystals is ferroelectric.", "1/ε of rutile, anatase, SnO₂ and GeO₂ at room temperature, in r²SCAN+rVV10, PBEsol and the LDA: 7 values are off by a mean 27%, 31% and 21%, or with signs −23%, −31% and −19% (mark 20%). That misses.", "1/ε of rutile, titanates and BaZrO₃ under 50 K, in r²SCAN+rVV10, PBEsol and the LDA: 6 values are off by a mean 32%, 49% and 31%, or with signs −27%, −49% and −2.7% (mark 20%). That misses.", "1/ε between undoped oxides or their axes, in r²SCAN+rVV10, PBEsol and the LDA: 20 changes are off by 23%, 24% and 26% of their mean size (mark 50%); the sign is right in 20, 20 and 20 of 20 (mark 80%). That passes. Scored again afterwards, with each polar cell's own permittivity: 20 changes are off by 24%, 26% and 26% of their mean size; the sign is right in 20, 19 and 20 of 20.", "1/ε with doping or alloying, in rutile, perovskites and MgO, where Al in rutile has only a sign, in r²SCAN+rVV10, PBEsol and the LDA: 7 changes are off by 132%, 122% and 136% of their mean size (mark 50%); the sign is right in 8, 5 and 7 of 10 (mark 80%). That misses. Scored again afterwards, with each polar cell's own permittivity: 7 changes are off by 62%, 72% and 63% of their mean size; the sign is right in 8, 6 and 7 of 10.", "SrTiO₃'s permittivity between ±1 MV/cm at room temperature, from a fit that is probably extrapolated, and which of two directions in rutile a field lowers more, in r²SCAN+rVV10, PBEsol and the LDA: 1 value is off by 39%, 54% and 17%, or with signs 39%, 54% and 17% (mark 30%); the sign is right in 1, 1 and 1 of 1 (mark 100%). That misses.", "Undoped oxides' soft modes at room temperature, in r²SCAN+rVV10, PBEsol and the LDA: 11 values are off by a mean 17%, 27% and 15%, or with signs −14%, −27% and −9% (mark 15%). That misses.", "Undoped oxides' lattice constants at room temperature, in r²SCAN+rVV10, PBEsol and the LDA: 12 values are off by a mean 0.2%, 0.3% and 1.2%, or with signs −0.2%, −0.3% and −1.2% (mark 0.5%). That passes.", "Undoped oxides' optical permittivity, which for the first method is PBEsol's on its structure, in r²SCAN+rVV10, PBEsol and the LDA: 7 values are off by a mean 15%, 16% and 15%, or with signs 15%, 16% and 15% (mark 10%). That misses.", "Undoped oxides' gaps, mostly optical ones, in HSE06, the dielectric-dependent hybrid, r²SCAN+rVV10, PBEsol and the LDA: 18 values are off by a mean 8%, 6%, 29%, 42% and 40%, or with signs −2.6%, 3.0%, −29%, −42% and −40% (mark 10%); 11 changes are off by 38%, 20%, 38%, 48% and 43% of their mean size (mark 50%); the sign is right in 10, 11, 10, 9 and 10 of 11 (mark 80%). That passes.", "Undoped rutile TiO₂ is much too soft here. Its permittivity in r²SCAN+rVV10 is about 270 along a and 440 along c, against a measured 90 and 167 at room temperature, and 115 and 251 at 4 K (Samara and Peercy). So it probably turns polar too readily with strain or dopants. In PBEsol even the stress-free crystal distorts, by its vibration at (½, ½, ¼), which the real one doesn't.", "A ferroelectric cell's permittivity is that of one frozen domain. So a dopant or strain that makes it more polar can lower it here, and yet raise it at room temperature, by bringing the Curie point nearer. No such permittivity has a check against measurements.", "A finer k-mesh moved a soft mode's force constant by up to 0.1 eV/Å² in rutile, anatase and SrTiO₃, which is about 3% of a permittivity of 100, and 30% of one of 1,000. Equivalent axes can differ by as much. Four cases were repeated whole on finer meshes, which moved their gaps by under 1%.", "In the first 63 repeats in Quantum ESPRESSO, with other potentials, PBEsol's 1/ε differed by a median 3%. Soft crystals differed more: KTaO₃'s permittivity was about 330 here and 2,500 there, and BaO's 109 and 75.", "A doped cell is one arrangement, and not an average over them. So the arrangement, and the cell's shape, can decide the sign of a change, and of a trend with the share.", "The learned potential slightly favours polar forms. Of the first 135 cells that were searched again from another seed, two ended lower, by 1 and 4 meV per formula unit. "], "static_permittivity_along_a_b_c": {"r²SCAN+rVV10": [127, 127, 154], "PBEsol": [141, 141, 203], "LDA": [128, 128, 152]}, "mean_static_permittivity": {"r²SCAN+rVV10": 136, "PBEsol": 161, "LDA": 136}, "principal_static_permittivities": {"r²SCAN+rVV10": [116, 138, 154], "PBEsol": [97.4, 184, 203], "LDA": [123, 132, 152]}, "optical_permittivity_along_a_b_c": {"PBEsol on the r²SCAN+rVV10 structure": [6.88, 6.88, 8.2], "PBEsol": [6.76, 6.76, 8.14], "LDA": [6.94, 6.94, 8.23]}, "along c (the most polarisable axis in PBEsol)": {"static_permittivity's_numerical_range": {"r²SCAN+rVV10": [148, 161], "PBEsol": [192, 215], "LDA": [147, 158]}, "permittivity_between_fields_of_±1_MV_per_cm": {"r²SCAN+rVV10": 142, "PBEsol": 171, "LDA": 142}, "polarisation_gained_in_each_field_uC_per_cm2": {"r²SCAN+rVV10": [12.5, 12.5], "PBEsol": [15.01, 15.01], "LDA": [12.47, 12.47]}, "energy_stored_in_each_field_J_per_cm3": {"r²SCAN+rVV10": [5.98, 5.98], "PBEsol": [6.88, 6.88], "LDA": [5.99, 5.99]}}, "soft_mode_along_a_b_c_per_cm": {"r²SCAN+rVV10": [80, 80, 108], "PBEsol": [67, 67, 96], "LDA": [82, 82, 110]}, "its_share_of_the_ions'_permittivity": {"r²SCAN+rVV10": [0.23, 0.23, 0.45], "PBEsol": [0.34, 0.34, 0.57], "LDA": [0.18, 0.18, 0.39]}, "the_cell's_lowest_and_highest_optical_vibration_per_cm": {"PBEsol": [55, 799]}, "gap_eV": {"r²SCAN+rVV10": 2.23, "PBEsol": 1.87, "LDA": 1.8, "HSE06": 3.46, "dielectric-dependent hybrid": 3.13}, "dielectric-dependent_hybrid's_share_of_exact_exchange": 0.137, "space_group": {"r²SCAN+rVV10": "C2/m", "PBEsol": "C2/m", "LDA": "C2/m"}, "a_b_c_A": {"r²SCAN+rVV10": [4.564, 4.564, 2.945], "PBEsol": [4.576, 4.576, 2.936], "LDA": [4.533, 4.533, 2.916]}, "angles_deg": {"r²SCAN+rVV10": [90.0, 90.0, 89.8], "PBEsol": [90.0, 90.0, 89.7], "LDA": [90.0, 90.0, 89.9]}, "volume_per_formula_unit_A3": {"r²SCAN+rVV10": 30.67, "PBEsol": 30.74, "LDA": 29.95}, "mean_polar_shift_of_Ti_along_a_b_c_A": {"r²SCAN+rVV10": [0.0, 0.0, 0.0], "PBEsol": [0.0, 0.0, 0.0], "LDA": [0.0, 0.0, 0.0]}, "what_explains_them_in_r²SCAN+rVV10": {"by_element": {"Ti": {"mean_bond_A": 1.95, "shortest_bond_A": 1.883, "coordination": 5.9, "largest_shift_A": 0.1, "mean_PBEsol_born_charge_along_a_b_c_e": [6.06, 6.06, 7.37]}, "Ge": {"mean_bond_A": 1.904, "shortest_bond_A": 1.888, "coordination": 6.0, "largest_shift_A": 0.0, "mean_PBEsol_born_charge_along_a_b_c_e": [4.86, 4.86, 5.39]}, "O": {"largest_shift_A": 0.06, "mean_PBEsol_born_charge_along_a_b_c_e": [-2.95, -2.95, -3.56]}}, "framework's_bonds": {"ideal": 48, "lost": 0, "new": 0}, "valence_edge": {"over_the_mean_potential_at_the_oxygen_cores_eV": 122.85, "elements'_shares": {"O": 0.98}}, "conduction_edge": {"over_the_mean_potential_at_the_oxygen_cores_eV": 125.07, "elements'_shares": {"Ti": 0.91, "O": 0.06}}}, "changes": {"from": "rutile TiO₂, stress-free", "1000 over the mean static permittivity": {"r²SCAN+rVV10": 4.2, "PBEsol": 4.1, "LDA": 3.3, "methods_agree_on_the_sign": "yes"}, "the permittivity between fields of ±1 MV/cm along the most polarisable axis": {"r²SCAN+rVV10": -162.0, "PBEsol": -244.0, "LDA": -130.0, "methods_agree_on_the_sign": "yes"}, "the gap, in eV": {"r²SCAN+rVV10": 0.02, "PBEsol": 0.0, "LDA": -0.04, "HSE06": 0.06, "dielectric-dependent hybrid": 0.13, "methods_agree_on_the_sign": "no"}}, "r²SCAN+rVV10_structure": {"cell_A": [[4.571, 4.571, -0.003], [4.557, -4.557, 0.0], [-4.562, -0.005, -5.888]], "fractional_positions": {"Ti": "0.3899 0.8747 0.7495; 0.8601 0.3753 0.7505; 0.2403 0.2500 0.5000; 0.6250 0.1250 0.2500; 0.0097 0.0000 0.0000; 0.7597 0.7492 0.4983; 0.4903 0.5008 0.0017", "Ge": "0.1250 0.6250 0.2500", "O": "0.3757 0.1800 0.7506; 0.3757 0.5706 0.7506; 0.0528 0.7456 0.4911; 0.4385 0.7453 0.4905; 0.1250 0.3243 0.2500; 0.1250 0.9257 0.2500; 0.1972 0.5044 0.0089; 0.8743 0.0700 0.7494; 0.8743 0.6794 0.7494; 0.5536 0.2503 0.5006; 0.9453 0.2515 0.5030; 0.6250 0.4282 0.2500; 0.3047 0.9985 0.9970; 0.6964 0.9997 0.9994; 0.6250 0.8218 0.2500; 0.8115 0.5047 0.0095"}}, "run_times": ["a search with the learned potential PET-MAD, 6 runs (24 atoms): 45 to 116 s each on 16 vCPUs (AMD EPYC).", "PBEsol relaxation in VASP, 15 runs (24 atoms): 52 to 577 s each on 16 vCPUs (AMD EPYC, Intel Xeon).", "PBEsol forces on displaced atoms in VASP, 14 runs (24 atoms): 512 to 1,264 s each on 16 vCPUs (AMD EPYC, Intel Xeon).", "r²SCAN+rVV10 relaxation in VASP, 9 runs (24 atoms): 376 to 2,184 s each on 16 vCPUs (AMD EPYC, Intel Xeon).", "PBEsol permittivity and Born charges by perturbation theory in VASP, 5 runs (24 atoms): 937 to 1,425 s each on 16 vCPUs (AMD EPYC).", "r²SCAN+rVV10 forces on displaced atoms in VASP, 9 runs (24 atoms): 444 to 1,144 s each on 16 vCPUs (AMD EPYC, Intel Xeon).", "r²SCAN+rVV10 forces on a crystal that slides across the grid in VASP, 4 runs (24 atoms): 154 to 386 s each on 16 vCPUs (AMD EPYC, Intel Xeon).", "r²SCAN+rVV10 relaxation under constant forces in VASP (24 atoms): 1,372 s on 16 vCPUs (AMD EPYC).", "r²SCAN+rVV10 levels on a fine mesh in VASP (24 atoms): 358 s on 16 vCPUs (Intel Xeon).", "PBEsol relaxation under constant forces in VASP, 2 runs (24 atoms): 198 to 1,361 s each on 16 vCPUs (AMD EPYC).", "PBEsol levels on a fine mesh in VASP, 7 runs (24 atoms): 126 to 392 s each on 16 vCPUs (AMD EPYC, Intel Xeon).", "LDA relaxation in VASP, 6 runs (24 atoms): 63 to 877 s each on 16 vCPUs (AMD EPYC, Intel Xeon).", "LDA forces on displaced atoms in VASP, 6 runs (24 atoms): 126 to 752 s each on 16 vCPUs (AMD EPYC, Intel Xeon).", "LDA permittivity and Born charges by perturbation theory in VASP (24 atoms): 1,251 s on 16 vCPUs (AMD EPYC).", "LDA relaxation under constant forces in VASP (24 atoms): 337 s on 16 vCPUs (AMD EPYC).", "LDA levels on a fine mesh in VASP (24 atoms): 344 s on 16 vCPUs (AMD EPYC).", "HSE06 single point in VASP, 6 runs (24 atoms): 470 to 993 s each on 32 vCPUs (AMD EPYC, Intel Xeon).", "dielectric-dependent hybrid single point in VASP (24 atoms): 593 s on 32 vCPUs (AMD EPYC)."]}